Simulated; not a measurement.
{"formula": "Sc3Rh2IrSn3", "space_group": "P-62m", "property": "optical response and colour of a metal", "method": {"name": "r²SCAN", "program": "dft", "known_error": "In our tests on 21 metals, its reflectance near 633 nm missed the measured one by 4 percentage points in the median, but by 19 to 28 in copper, TiN and AuAl₂, and in an earlier test by 38 in VN."}, "notes": ["The spectrum is that of independent particles, without local fields or spin–orbit coupling. The free electrons' damping isn't calculated, but taken as 0.1 eV. The transitions between bands are smeared by 0.1 eV, and their lifetimes, which would smooth peaks and dips, are left out.", "A reflectance is a flat surface's at normal incidence, and the colour is that of its mirror reflection in daylight. They and ε are means over polarisations. The film is free-standing and has that mean ε, and the sunlight is AM1.5G. The sphere is far smaller than the wavelength, and a value for a range is a mean over photon energy. The dip is the lowest clear local minimum from 390 to 750 nm, and its place is only rough.", "The lowest plasmon is taken as the first energy at which ε₁ rises through zero with an ε₂ under 2, or under 5 if that zero is sharp. The strongest peak of energy loss can lie far higher. Over 8 eV ε₁ often grazes zero, so the plasmon can be many eV wide, and another zero could have counted. Its energy hasn't been tested against measurement."], "structure": {"cell": {"a": 7.456, "c": 3.533}, "sites": [["Sc", "3f", 0.393, 0, 0], ["Rh", "2d", "1/3", "2/3", 0.5], ["Ir", "1a", 0, 0, 0], ["Sn", "3g", 0.7244, 0, 0.5]], "relaxed_in": "r²SCAN", "starting_structure": "a calculated one from the Open Quantum Materials Database"}, "values": {"unscreened_plasma_energy_of_free_electrons_eV": 3.32, "least_unscreened_plasma_energy_over_polarisations_eV": 3.06, "polarisation_of_plasmon_and_onset": "along c", "lowest_plasmon_eV": 10.87, "interband_onset_eV": null, "reflectance_percent": {"450 nm": 45, "550 nm": 50, "633 nm": 52, "650 nm": 50}, "permittivity_at_633_nm": {"ε1": 17, "ε2": 23}, "dip_in_reflectance": {"wavelength_nm": 440, "reflectance_percent": 45}, "interband_ε2": {"0.5 eV": 49, "0.75 eV": 19, "1 eV": 11, "1.25 eV": 10, "1.5 eV": 13, "2 eV": 24, "3 eV": 16, "5 eV": 10}, "colour_CIELAB": {"L*": 77, "a*": -2, "b*": 5, "C*": 5}, "sunlight_absorbed_by_an_opaque_piece_percent": 50, "daylight_through_a_10_nm_film_percent": 20, "width_of_hyperbolic_range_eV": 0.1, "absorption_of_a_small_sphere_in_water_um2_per_um3": {"400 to 700 nm": 11, "700 to 1350 nm": 5.7}, "mean_interband_ε2_from_800_to_2500_nm": 17}, "ground_state": {"method": "r²SCAN", "program": "dft", "energy_above_hull_meV_per_atom": 32, "magnetic_order": "none"}, "notes_on_the_results": {"notes": ["The free electrons' plasma energy is 3.32 eV (3.1 across c and 3.8 along c). The plasmon is given for light polarised along c, where the crystal conducts best. That polarisation's ε₁ first rises through zero at 1.36 eV, but with an ε₂ of 7.5 that is too damped to count as a plasmon. The lowest zero that is sharp, or has little loss, is the plasmon at 10.87 eV.", "Up to 8 eV, the mean ε₂ of the transitions between bands has a local peak of 24 at 2.1 eV. For light polarised along c, the ε₂ of the transitions between bands is already over 1 at 0.3 eV, the lowest energy that is looked at, so no onset is given. A clear window, in which it stays under 1 just above the plasmon, is looked for only where the plasmon lies under 5 eV.", "At 633 nm, depending on the polarisation, it reflects 52% across c and 50% along c, a contrast of 2 points.", "Between 0.5 and 5 eV, a small sphere of it in water absorbs with its most prominent peak at 1.32 eV, where its cross-section for each volume is 8.2 μm² per μm³ and ε is −2.2 + 7.6i for the polarisation that absorbs most. By 5 eV that cross-section has risen further, to 53. The sphere's plasmon needs ε₁ near −3.5 and a small ε₂.", "From 1.06 eV to 1.16 eV the crystal is hyperbolic: ε₁ is negative for one polarisation and positive for another, and in both larger in size than ε₂. The loss matters least at 1.12 eV, where ε is 12 + 9.6i across c and −13 + 13i along c. Its lower end is set by the negative ε₁, and just beyond it ε is −16 + 16i along c. Its upper end is set by the negative ε₁, and just beyond it ε is −11 + 11i along c."]}, "run_times": {"this_property": ["r²SCAN single point with independent-particle optics (9 atoms, 432 k-points, 145 bands, k·p interpolation between the k-points): 2.0 min on 4 vCPUs (AMD EPYC)."]}}